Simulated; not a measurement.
{"formula": "CoPtSi", "space_group": "F-43m", "property": "magnetic ground state among collinear orders", "method": {"name": "r²SCAN", "program": "dft", "known_error": "On metals of V to Ni other than oxides and halides in our tests, it told rightly whether a magnet has a net moment or is an antiferromagnet in 82 of 96, made strong magnets' net moments 14% too large on average, and gave moments to 13 of 22 that have no magnetic order. Its competing phases and elements may have used any of our builds. Put on one zero, their energies agreed within 0.13 meV per atom in nine of ten, but about one magnetic run in fifty ended in another state."}, "notes": ["The moments are spins alone, and a site's is that within a sphere whose radius is about 0.4 of its atom's shortest bond.", "The values with spin–orbit coupling rest on a further run, with no atom moved and the spins started along c. All the others leave it out.", "r²SCAN puts the magnetic metals Cr, Fe and Co too low in energy beside many of their compounds, so one that has been made can seem unstable, most of all where that element is among its competing phases.", "Plain r²SCAN's moments in the antiferromagnetic metals that we tested were about right where the measured ones are large, but 1 to 2 μB too high where those are about 2 μB or less. Plain r²SCAN also gives moments, small or large, to many metals that have no magnetic order."], "caution": "Some of these results are doubtful; see the notes after them.", "structure": {"cell": {"a": 5.493}, "sites": [["Co", "4a", 0, 0, 0], ["Pt", "4b", 0.5, 0.5, 0.5], ["Si", "4c", 0.25, 0.25, 0.25]], "relaxed_in": "r²SCAN", "starting_structure": "a calculated one from the Open Quantum Materials Database"}, "values": {"magnetic_order": "antiferromagnetic", "kind_of_order_is_decided_in_this_method": true, "net_moment_μB_per_formula_unit": 0.0, "site_moments_μB": {"Co": [0.96, -0.96]}, "with_spin_orbit": {"sizes_of_spin_moments_μB": {"Co": 0.94}}, "without_it_on_the_same_k_points": {"sizes_of_spin_moments_μB": {"Co": 0.95}}, "list_of_orders": [{"order": "the ground state's order (spins opposed in half of the Co–Co pairs at 3.86 Å)", "energy_meV_per_magnetic_atom": -5.6}, {"order": "no moments", "energy_meV_per_magnetic_atom": 0}]}, "ground_state": {"method": "r²SCAN", "program": "dft", "energy_above_hull_meV_per_atom": 52}, "notes_on_the_results": {"notes": ["By their coarse meshes of k-points, the list's energies can be several meV off.", "Spins are opposed in half of the Co–Co pairs at 3.88 Å and in all at 5.49 Å. The spins form alternating (111) layers, 3.2 Å apart. Only some starts reach its moments, and DFT often gives such a metal moments that the real one lacks, so this one's may not be real.", "This is the lowest state found from seven collinear starts. The list's distances and energies, per Co, are from rougher runs with fewer k-points, on the structure relaxed from parallel spins. With the two compared states relaxed and with the full k-points, this state lies 18.7 meV per Co below the state without moments."]}}